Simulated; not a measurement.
{"formula": "C14H8Cl2FeN5S2", "space_group": "P-1", "property": "relaxed structure and formation energy", "method": {"name": "r²SCAN+rVV10", "program": "dft", "known_error": "On molecular and organic crystals with hydrogen in our tests, none with a Hubbard U, it put 14 formation energies 0.1 eV per atom below their measured enthalpies, and made volumes 5% too small, on average. Its competing phases and elements may have used any of our builds. Put on one zero, their energies agreed within 0.13 meV per atom in nine of ten, but about one magnetic run in fifty ended in another state."}, "notes": ["The hull is built from a list of measured and predicted phases of these elements, in the same method. Most of those were relaxed by a learned potential and then loosely by DFT, which in a few left the potential's cell as it was.", "In our tests the cohesive energies of 22 transition metals missed by 0.4 eV per atom on average, and a compound carries its elements' errors in proportion.", "The formation energy leaves out zero-point energy, which matters with so much hydrogen.", "The cohesive energy is relative to free atoms, and not to free molecules.", "An organic compound can lie far above the hull and still keep, since its bonds change only over high barriers.", "The groups are judged by their atoms' distances, and leave out bonds to metals.", "A label such as C1 counts that element's sites, in the structure's order.", "Our list of phases has no other structure of this formula, so none was compared.", "Its gap is called direct or indirect in the zone of the magnetic cell, which is twice as large as the crystal's primitive cell and folds its bands.", "Without a U, the gap in r²SCAN+rVV10 of a compound with moments on an open d shell can be several times too narrow.", "r²SCAN+rVV10 can choose the wrong magnetic order, or give one to a crystal that really has none."], "values": {"formation_energy_eV_per_atom": -0.05, "energy_above_hull_meV_per_atom": 272, "cohesive_energy_eV_per_atom": 5.18, "band_gap_eV": 1.04, "gap_is_direct": false, "least_direct_gap_eV": 1.1, "density_g_per_cm3": 1.78, "volume_Å3_per_atom": 12.77, "magnetic_order": "antiferromagnetic", "kind_of_order_is_decided_in_this_method": true, "net_moment_μB_per_formula_unit": 0.0, "covalent_groups_of_non_metals_per_formula_unit": {"C14H8N5S2": 1}, "dimensions_of_bonding": 0, "is_polar": false, "nearest_neighbours_Å": {"C–H": 1.08, "C–N": 1.3, "C–C": 1.36, "C–S": 1.71, "Fe–N": 2.03, "Fe–Cl": 2.22}, "neighbours": {"Fe": "3 N (1 at 2.03 and 2 at 2.09 Å) and 2 Cl at 2.22 and 2.25 Å [FeN₃Cl₂ trigonal bipyramid]", "C1 and C6": "2 N at 1.30 to 1.39 Å and 1 C at 1.46 Å", "C2 and C12": "1 H at 1.08 Å, 1 C at 1.36 Å and 1 N at 1.37 Å (C–C–N 115°)", "C3 and C8": "3 C at 1.38 to 1.46 Å", "C4, C10, C11 and C13": "1 H at 1.08 Å and 2 C at 1.38 to 1.40 Å (C–C–C 117 to 121°)", "C5 and C14": "1 H at 1.08 Å, 1 C at 1.36 Å and 1 S at 1.71 Å (C–C–S 110°)", "C7 and C9": "2 N at 1.33 to 1.34 Å (129° apart) and 1 S at 1.73 Å", "N1, N2 and N5": "2 C at 1.33 to 1.39 Å (107 to 112° apart) and 1 Fe at 2.03 to 2.09 Å", "N3 and N4": "2 C at 1.30 to 1.34 Å (122 to 123° apart)", "H1, H2, H3, H4, H5, H6, H7 and H8": "1 C at 1.08 Å", "S1 and S2": "2 C at 1.71 to 1.73 Å (91° apart)", "Cl1 and Cl2": "1 Fe at 2.22 to 2.25 Å"}, "lowest_mixture_of_other_formulas": [{"formula": "C", "share_of_atoms": 0.438}, {"formula": "NH4Cl", "space_group": "P-43m", "share_of_atoms": 0.375, "formation_energy_eV_per_atom": -0.706, "structure_is_from": "the Materials Project"}, {"formula": "N2", "space_group": "P4_2/mnm", "share_of_atoms": 0.094, "formation_energy_eV_per_atom": -0.047, "structure_is_from": "the Materials Project"}, {"formula": "FeS2", "space_group": "Pnnm", "share_of_atoms": 0.094, "formation_energy_eV_per_atom": -0.57, "structure_is_from": "the Materials Project"}], "energy_above_that_mixture_meV_per_atom": 272}, "structure": {"cell": {"a": 7.255, "b": 8.165, "c": 15.96, "alpha": 104.35, "beta": 89.24, "gamma": 116.15}, "sites": [["Fe", "2i", 0.0903, 0.1911, 0.328], ["C", "2i", 0.0071, 0.2534, 0.1535], ["C", "2i", 0.0369, 0.1755, 0.6205], ["C", "2i", 0.1119, 0.8483, 0.9318], ["C", "2i", 0.1293, 0.7858, 0.003], ["C", "2i", 0.1473, 0.3668, 0.6373], ["C", "2i", 0.1577, 0.0538, 0.8495], ["C", "2i", 0.1714, 0.2354, 0.7566], ["C", "2i", 0.2166, 0.0388, 0.9333], ["C", "2i", 0.2249, 0.535, 0.2535], ["C", "2i", 0.2577, 0.9209, 0.0761], ["C", "2i", 0.3452, 0.1743, 0.0059], ["C", "2i", 0.3531, 0.6175, 0.3926], ["C", "2i", 0.3646, 0.112, 0.0775], ["C", "2i", 0.4363, 0.7932, 0.3794], ["N", "2i", 0.0254, 0.8741, 0.7974], ["N", "2i", 0.051, 0.1016, 0.687], ["N", "2i", 0.1209, 0.436, 0.1742], ["N", "2i", 0.224, 0.2173, 0.8329], ["N", "2i", 0.2339, 0.4729, 0.3223], ["H", "2i", 0.0598, 0.9176, 0.4391], ["H", "2i", 0.0438, 0.6382, 0.002], ["H", "2i", 0.1577, 0.4554, 0.5955], ["H", "2i", 0.2747, 0.8778, 0.1333], ["H", "2i", 0.3754, 0.5866, 0.4527], ["H", "2i", 0.4262, 0.3226, 0.0071], ["H", "2i", 0.4632, 0.213, 0.1357], ["H", "2i", 0.4632, 0.0726, 0.5759], ["S", "2i", 0.2732, 0.4594, 0.7402], ["S", "2i", 0.3647, 0.7785, 0.2752], ["Cl", "2i", 0.1025, 0.7551, 0.5696], ["Cl", "2i", 0.3929, 0.2187, 0.3787]], "relaxed_in": "r²SCAN+rVV10", "before_relaxation": {"source": "a measured one from the Crystallography Open Database", "space_group": "P-1", "cell": {"a": 7.422, "b": 8.247, "c": 16.164, "alpha": 103.46, "beta": 91.07, "gamma": 116.58}, "sites": [["Fe", "2i", 0.0863, 0.1876, 0.3266], ["C", "2i", 0.0033, 0.2514, 0.1533], ["C", "2i", 0.0419, 0.1788, 0.6222], ["C", "2i", 0.1149, 0.852, 0.9324], ["C", "2i", 0.1336, 0.7895, 0.003], ["C", "2i", 0.1505, 0.3675, 0.6402], ["C", "2i", 0.1592, 0.0564, 0.8506], ["C", "2i", 0.1742, 0.2364, 0.7573], ["C", "2i", 0.2157, 0.039, 0.9349], ["C", "2i", 0.2197, 0.5304, 0.2545], ["C", "2i", 0.2594, 0.9233, 0.0755], ["C", "2i", 0.3411, 0.1734, 0.0077], ["C", "2i", 0.3483, 0.6144, 0.392], ["C", "2i", 0.3609, 0.1102, 0.0784], ["C", "2i", 0.431, 0.7871, 0.3791], ["N", "2i", 0.0273, 0.8755, 0.7977], ["N", "2i", 0.0554, 0.1037, 0.6887], ["N", "2i", 0.1151, 0.4325, 0.1742], ["N", "2i", 0.2277, 0.2183, 0.8349], ["N", "2i", 0.2285, 0.4685, 0.3217], ["H", "2i", 0.0362, 0.8952, 0.4309], ["H", "2i", 0.0641, 0.6627, 0.0015], ["H", "2i", 0.1567, 0.4383, 0.6022], ["H", "2i", 0.2759, 0.8855, 0.1238], ["H", "2i", 0.3706, 0.5949, 0.4448], ["H", "2i", 0.4091, 0.3003, 0.0094], ["H", "2i", 0.4445, 0.1965, 0.1284], ["H", "2i", 0.485, 0.1016, 0.5795], ["S", "2i", 0.2752, 0.4582, 0.7425], ["S", "2i", 0.3589, 0.7716, 0.2753], ["Cl", "2i", 0.0999, 0.7614, 0.5744], ["Cl", "2i", 0.3838, 0.2149, 0.3771]]}}, "measured": ["Measured at an unlisted temperature: a = 7.422 Å, b = 8.247 Å, c = 16.164 Å, α = 103.46°, β = 91.07° and γ = 116.58° (Inorganic Chemistry, 2013; COD 4333733). The relaxed volume is 4.1% smaller. In the measured cell, the relaxed fractional coordinates put every atom but H within 0.09 Å of its measured place, and every H within 0.22 Å. A measured place of H is often rough, above all where it was found with X-rays, which hardly see H and put it too near the atom that it is bonded to."], "notes_on_the_results": {"notes": ["DFT reaches this structure both by itself and after a learned potential has taken the relaxation's first steps. No distortion of lower symmetry was looked for, except any that an order of spins or orbitals brings, so the crystal may be unstable against one.", "The strongest bonds, judged by their lengths, form separate FeC₁₄N₅H₈S₂Cl₂ groups, and the shortest contact between those is H–H at 2.04 Å. Between atoms other than H it is C–C at 3.30 Å.", "The formation energy is relative to ferromagnetic bcc Fe, graphite, N₂ molecules, H₂ molecules, orthorhombic S₈ and Cl₂ molecules.", "The FeS₂ in the mixture lies 7 meV per atom below its usual form, which is in space group Pa-3 (COD 7700358)."]}, "run_times": {"relaxation_and_ground_state": ["The learned potential PET-OMat, first guess at the structure, which DFT may not use (64 atoms): 46 s on 4 vCPUs (AMD EPYC).", "r²SCAN+rVV10 single point, 27 runs: from 15 s (64 atoms, 18 k-points, light settings) to 3.5 min (64 atoms, 96 k-points, spin-polarised) on 16 vCPUs, summing to 20 min.", "r²SCAN+rVV10 relaxation, 10 runs: from 34 s (64 atoms, 24 k-points, spin-polarised, 2 steps) to 3.2 min (128 atoms, 36 k-points, spin-polarised, 2 steps) on 16 vCPUs (Intel Xeon), summing to 19 min.", "r²SCAN+rVV10 single point with band energies, 2 runs (128 atoms, 36 k-points, spin-polarised): 4.5 min (bands at 45 k-points) and 8.5 min (bands at 80 k-points) on 16 vCPUs (Intel Xeon).", "Together these used 14 vCPU-hours."]}}